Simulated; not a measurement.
{"formula": "MnFeF4", "space_group": "P2_1/c", "property": "Bader charges", "method": {"name": "r²SCAN+U (U = 1.7 eV on Mn and 2.5 eV on Fe), with Bader's analysis of the density", "program": "our DFT code", "known_error": "In our tests on over 100 crystals, our DFT code's and VASP's mean charges of an element differed by 0.01 e in the median, and by about 0.3 e at most, in perchlorates, where our DFT code's match a calculation with all the electrons."}, "notes": ["A Bader charge is not an oxidation state: in a salt it's usually smaller, and in an alloy it also counts how the atoms share the space.", "Our own script averages the atoms' charges, and gives any maximum of the density on a bond between two like atoms of a non-metal or metalloid to those atoms.", "The remaining notes are on the crystal's structure and ground state.", "In our tests on five chlorides and bromides, the gap in r²SCAN with a U was up to 1.5 eV too narrow. We have tested no fluoride, whose gap may be several eV too narrow.", "r²SCAN+U can choose the wrong magnetic order, or give one to a crystal that really has none."], "values": {"mean_charges_e": {"Mn": 1.66, "Fe": 1.61, "F": -0.82}, "mean_basin_volumes_Å3": {"Mn": 10.1, "Fe": 9.9, "F": 14.1}}, "structure": {"cell": {"a": 5.828, "b": 4.805, "c": 5.832, "beta": 110.69}, "sites": [["Mn", "2a", 0, 0, 0], ["Fe", "2d", 0.5, 0, 0.5], ["F", "4e", 0.1529, 0.1883, 0.3489], ["F", "4e", 0.3533, 0.7039, 0.6501]], "relaxed_in": "r²SCAN+U (U = 1.7 eV on Mn and 2.5 eV on Fe)", "starting_structure": "a guess, made by putting other elements into another crystal's structure, and relaxing or resizing it with learned potentials"}, "ground_state": {"method": "r²SCAN+U", "program": "our DFT code", "energy_above_hull_meV_per_atom": 2, "magnetic_order": "antiferromagnetic"}, "run_times": {"this_property": ["Our DFT code, r²SCAN+U single point with Bader charges (12 atoms, 240 k-points, spin-polarised): 27 s on 16 vCPUs (AMD EPYC)."]}}